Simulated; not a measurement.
{"material": "amorphous La₅₀Nb₂₄Zr₂₁Hf₅ oxide", "nominal_atomic_percent": {"Hf": 1.74, "La": 17.42, "Nb": 8.36, "O": 65.16, "Zr": 7.32}, "how_its_cells_were_made": "The learned potential PET-MAD-S 1.6 cooled 6 melts of about 101 atoms (starting temperature 3900 to 4400 K) at 85 to 98 K/ps, with its pressure corrected to DFT's, to 45% of their starting temperature, and then to 300 K in a few ps. VASP, in r²SCAN+rVV10 without spin, then relaxed each glass's atoms and volume at 0 K. Springs kept the hot anions from pairing. So fast a quench leaves more disorder than a real glass has, and the composition may really crystallise or unmix.", "cell": "Number 3 of 6. One cell's values scatter about the glass's.", "atoms_in_the_cell": {"Hf": 2, "La": 18, "Nb": 8, "O": 65, "Zr": 7}, "structure": {"method": "A learned potential's quench, last relaxed in r²SCAN+rVV10 by our DFT code.", "cubic_cell_side_angstrom": 11.299, "positions_angstrom": {"Hf": [[9.0, 0.81, 1.64], [7.37, 2.15, 4.98]], "La": [[5.26, 6.56, 3.21], [1.09, 4.01, 9.27], [9.56, 10.36, 4.89], [0.35, 7.6, 7.49], [4.27, 2.35, 8.24], [0.1, 9.26, 2.08], [8.77, 7.03, 4.98], [6.45, 4.69, 6.78], [3.44, 9.99, 8.51], [3.84, 9.32, 0.99], [3.48, 2.72, 0.92], [0.88, 5.38, 3.21], [9.34, 9.96, 9.77], [1.22, 1.06, 3.84], [6.24, 4.62, 10.74], [9.0, 2.39, 9.65], [5.73, 10.5, 3.88], [8.52, 4.28, 2.47]], "Nb": [[2.83, 4.97, 6.24], [4.62, 3.34, 3.98], [0.36, 0.76, 7.66], [2.46, 8.99, 4.7], [8.86, 5.86, 8.81], [10.56, 3.97, 5.85], [2.36, 6.27, 0.29], [1.09, 0.66, 10.97]], "O": [[10.14, 4.65, 9.72], [3.31, 5.03, 4.28], [4.29, 6.13, 6.74], [8.25, 6.13, 10.72], [5.52, 1.62, 4.17], [2.21, 0.71, 7.59], [2.12, 5.97, 7.96], [3.15, 2.4, 3.3], [4.85, 8.13, 8.24], [9.56, 8.55, 3.24], [5.45, 2.35, 10.63], [9.94, 7.48, 9.21], [11.09, 0.63, 5.92], [4.37, 3.55, 5.94], [0.1, 10.35, 8.39], [2.3, 8.9, 6.61], [2.08, 10.42, 10.74], [7.53, 8.98, 11.14], [5.3, 0.35, 8.82], [7.32, 9.53, 8.36], [8.38, 1.96, 3.25], [5.42, 6.66, 10.43], [10.35, 5.2, 1.51], [4.43, 8.3, 4.76], [9.93, 5.13, 4.24], [3.57, 7.03, 1.57], [7.28, 6.79, 8.07], [1.7, 7.57, 3.89], [9.81, 5.62, 7.07], [0.88, 10.04, 4.35], [2.39, 3.52, 7.35], [8.9, 2.68, 0.73], [10.19, 8.47, 6.1], [5.08, 4.1, 2.21], [0.24, 3.1, 4.5], [6.43, 2.08, 6.97], [11.28, 1.58, 9.53], [2.38, 2.0, 10.25], [8.72, 0.51, 8.26], [5.24, 10.26, 6.47], [4.82, 0.27, 1.16], [2.93, 7.66, 10.24], [3.25, 4.93, 10.42], [10.53, 0.21, 2.86], [7.61, 0.23, 5.47], [10.62, 11.23, 0.24], [7.89, 10.56, 2.41], [5.1, 9.7, 10.41], [8.78, 3.32, 5.88], [6.49, 6.52, 5.33], [5.86, 8.7, 2.22], [0.94, 5.34, 5.77], [5.06, 4.55, 8.7], [7.73, 4.21, 8.84], [11.05, 2.9, 7.37], [1.51, 1.2, 1.38], [7.28, 8.96, 5.18], [7.92, 0.45, 11.07], [3.27, 10.21, 3.37], [9.83, 8.37, 0.62], [0.81, 6.1, 10.32], [0.86, 7.16, 1.28], [7.59, 6.6, 2.53], [6.55, 3.98, 4.38], [2.0, 4.61, 1.31]], "Zr": [[6.86, 0.03, 7.39], [5.92, 0.34, 10.86], [6.46, 8.21, 9.68], [10.4, 6.47, 0.03], [7.94, 8.53, 1.8], [3.93, 6.33, 8.89], [5.75, 8.18, 6.3]]}}, "density": {"method": "The volume that VASP's r²SCAN+rVV10 gave after the learned potential's quench.", "known_error": "It was 4% from the measured density (root mean square) in 45 oxide glasses and dense films.", "g_per_cm3": 6.08}, "thermal_conductivity": {"method": "Calculated by the harmonic theory of Allen and Feldman, in r²SCAN+rVV10 without spin, by our plane-wave PAW DFT code. That relaxed the cell's atoms again at its volume, to 0.003 eV/Å, and found its force constants by perturbation theory, at 500 eV and Γ. They were interpolated to 4×4×4 wavevectors, with the long-ranged forces of the Born charges. A mode's diffusivity sums its couplings to the others by the heat flux, and we gave that sum's delta function a Gaussian's standard deviation of 0.99 meV, which is four spacings of the lower half of the modes. The modes have Bose–Einstein statistics, and the structure is frozen at every temperature. Anharmonicity, the long free paths of sound waves, any electrons' heat and a film's interfaces are left out.", "known_error": "It usually reads low, and it failed its check on films. For about 55 bulk oxide glasses at room temperature, it gave a median 0.8 of the measured value, and 0.65 to 1.1 for eight in ten. About a quarter of those were measured as diffusivities, which we multiplied by our own heat capacities. For 19 oxide and nitride films the median was 0.8 too, but that range was 0.5 to 1.6, and it predicted the changes between one laboratory's films no better than assuming none. In–Zn and In–Ga–Zn oxides read 0.45 to 0.75, and no oxide of Hf or Zr could be checked. Other temperatures are nearly unchecked, and the cold values can be much lower still, as Si₃N₄'s was at 100 K.", "at_300_k_w_per_m_k": 0.787, "along_x_y_and_z_at_300_k_w_per_m_k": [0.791, 0.777, 0.793], "by_temperature_w_per_m_k": {"100 K": 0.41, "150 K": 0.556, "200 K": 0.661, "250 K": 0.735, "300 K": 0.787, "400 K": 0.851, "500 K": 0.885, "600 K": 0.906}}, "dielectric_response": {"method": "Perturbation theory in r²SCAN+rVV10 by our DFT code, on a shifted 2×2×2 mesh, with the ions' part from the harmonic modes at Γ. One soft mode can dominate that part in a cell.", "known_error": "These weren't themselves checked against measurements. In 356 oxide cells both constants were a median 2% above those of a method in VASP, whose static constant erred by about 25% against measured oxides. That one was 1.6 to 1.8 times too high for five of nine films with much La or Zr, and only 0.4 to 0.6 of the four highest measured constants, those of Nb₂O₅, SrTa₂O₆, LaLuO₃ and a bismuth borate.", "electronic_dielectric_constant": 4.52, "static_dielectric_constant": 27.5, "mean_born_charges_e": {"Hf": 5.15, "La": 4.31, "Nb": 5.73, "O": -2.59, "Zr": 4.97}}, "run_times": ["r²SCAN+rVV10 relaxation, perturbation theory with a field and Allen–Feldman sums in our DFT code (100 atoms): 612 s on 16 vCPUs (AMD EPYC)."]}